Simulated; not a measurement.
{"formula": "Ba4CrPa3O12", "space_group": "Im-3m", "property": "magnetic ordering temperature, exchange couplings and magnons", "method": {"name": "r²SCAN linear response, with a classical Monte Carlo", "program": "The DFT code and UppASD 6.0.2", "known_error": "For each of ten metals of 3d elements in our tests, it gave too high an ordering temperature, by a factor of up to two, and for SrFeO₃ by four."}, "notes": ["These values belong to the calculated collinear order, which may well not be the real one, and another order would have others.", "The spins are turned slightly, with all the electrons free to relax, and the energy is mapped on E = −Σ J e·e over pairs of unit vectors, so a positive J favours parallel spins.", "The response is on a k-mesh of 343 points, with 212 empty bands and a smearing of 0.1 eV.", "The Curie–Weiss temperature is much rougher than an ordering temperature, and can have the wrong sign where couplings compete.", "The remaining notes are on the crystal's structure and ground state.", "Few compounds of Pa have been made, so a missing competing phase is likelier than usual.", "A partly filled 5f shell has several states in r²SCAN, and a calculation can end in one that is up to 0.1 eV per atom above the lowest, with another gap and another ranking of the magnetic orders.", "Without a U, r²SCAN can turn an insulating oxide or halide with moments into a metal.", "r²SCAN can give a metal moments that are too large, or that the real one lacks, and can choose the wrong order.", "r²SCAN puts the magnetic metals Cr, Fe and Co too low in energy beside many of their compounds, so this crystal's energy above the hull may be too high."], "caution": "Some of these results are doubtful; see the notes after them.", "structure": {"cell": {"a": 8.696}, "sites": [["Ba", "8c", 0.25, 0.25, 0.25], ["Cr", "2a", 0, 0, 0], ["Pa", "6b", 0, 0.5, 0.5], ["O", "12d", 0.25, 0, 0.5], ["O", "12e", 0.2408, 0, 0]], "relaxed_in": "r²SCAN", "starting_structure": "a calculated one from the Alexandria database"}, "values": {"curie_temperature_K": null}, "ground_state": {"method": "r²SCAN", "program": "dft", "energy_above_hull_meV_per_atom": 133, "magnetic_order": "ferrimagnetic", "kind_of_order_is_decided_in_this_method": false}, "notes_on_the_results": {"notes": ["Because of the f moments of Pa, none of the figures below is given as a value.", "An oxide or a halide without a gap is often a false metal, whose couplings can be far from the real crystal's.", "In this calculation it is a metal. Its spins are Cr 2.54 μB, within atomic spheres. The moment on Pa (0.48 μB) counts as induced, and not as a spin. Spin–orbit coupling is left out, and the functional describes the f moments of Pa badly, so what follows may be far from the truth.", "The chief couplings in meV, each with the first atom's number of such neighbours: Cr–Cr +0.15 (8 at 7.53 Å), +0.02 (6 at 8.70 Å).", "All of one atom's couplings add up to: Cr +1.35 meV. The model fades them out between 7 and 14 Å, and each sum is of the faded ones, though the chief couplings are given whole.", "In the model this order is stable against every small turn, so no spiral, canting or other order lies lower.", "In a classical Monte Carlo (UppASD) it orders at 4.2 K, against 5.2 K in mean field. The Curie–Weiss temperature is +5.2 K.", "Magnons, by UppASD's linear spin-wave theory without anisotropy: their band is 1.8 meV wide, and the stiffness D of ħω = Dq² is 28 meV Å². That is an exchange stiffness A of 0.03 pJ/m. The stiffness is for the crystal's own net moment, which is 0.39 times the sum of the model's spins. With the two so far apart, neither stiffness is given as a value. The higher magnons would be broadened by the electrons' spin flips.", "The remaining notes are on the crystal's structure and ground state.", "The ground state's moments on protactinium are the spins alone, without the orbital moments that spin–orbit coupling brings. The real moments on protactinium, and their order, may be quite different, or they may vanish.", "The magnetic order is undecided, since the lowest states are too close to rank with confidence.", "The ground state's Fermi level lies about 0.2 eV above a gap of about 2.5 eV, with 2 electrons between them for every 20 atoms. r²SCAN puts the filled 5f levels of protactinium too high and the empty ones too low, which can close a gap, and then makes its magnetic order unreliable."]}, "run_times": {"this_property": ["r²SCAN single point with exchange couplings (20 atoms, 7×7×7 k-mesh, spin-polarised): 13 min on 16 vCPUs (Intel Xeon).", "UppASD, classical Heisenberg Monte Carlo temperature scan with the model's ground state and spin waves (1 spin and 13 couplings per cell, supercells of some thousands of spins): 21 s on 16 vCPUs (Intel Xeon).", "Together these used 3.7 vCPU-hours."]}}